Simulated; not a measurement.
{"formula": "Ba2Ga3Al4Sn", "space_group": "P-4m2", "property": "Bader charges", "method": {"name": "r²SCAN, with Bader's analysis of the density", "program": "our DFT code", "known_error": "In our tests on over 100 crystals, our DFT code's and VASP's mean charges of an element differed by 0.01 e in the median, and by about 0.3 e at most, in perchlorates, where our DFT code's match a calculation with all the electrons."}, "notes": ["Sites are numbered by element in the order of the structure's list, and are given only where an element's atoms differ by 0.05 e or more.", "A Bader charge is not an oxidation state: in a salt it's usually smaller, and in an alloy it also counts how the atoms share the space.", "Our own script averages the atoms' charges, and gives any maximum of the density on a bond between two like atoms of a non-metal or metalloid to those atoms.", "Electrons between the atoms, as in an electride, count as an atom's unless the density has a maximum there.", "The values leave out spin–orbit coupling."], "values": {"mean_charges_e": {"Ba": 1.19, "Ga": -1.31, "Al": 0.71, "Sn": -1.29}, "charges_of_unlike_sites_e": {"Ga1": -0.85, "Ga2": -1.55, "Al1": 0.62, "Al2": 0.61, "Al3": 0.81}, "mean_basin_volumes_Å3": {"Ba": 26.7, "Ga": 28.5, "Al": 16.5, "Sn": 33.0}}, "structure": {"cell": {"a": 4.669, "c": 10.923}, "sites": [["Ba", "2g", 0, 0.5, 0.2541], ["Ga", "1a", 0, 0, 0], ["Ga", "2g", 0, 0.5, 0.626], ["Al", "1c", 0.5, 0.5, 0.5], ["Al", "1d", 0, 0, 0.5], ["Al", "2g", 0, 0.5, 0.8651], ["Sn", "1b", 0.5, 0.5, 0]], "relaxed_in": "r²SCAN", "starting_structure": "a calculated one from the Alexandria database"}, "ground_state": {"method": "r²SCAN", "program": "our DFT code", "energy_above_hull_meV_per_atom": 37, "magnetic_order": "none"}, "run_times": {"this_property": ["Our DFT code, r²SCAN single point with Bader charges (10 atoms, 384 k-points): 36 s on 4 vCPUs (AMD EPYC)."]}}